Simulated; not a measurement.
{"fragment": "CH3N", "formula": "CH3N", "face": "IrAl(110)", "about": "Part of a network of reactions for the thermal atomic layer deposition of IrAl on itself. The slab was cut from the crystal at rev-vdW-DF2's lattice (a = 3.006 Å), and is 6.5 Å thick, with its lowest 50% of atoms held and Al and Ir outermost. In rev-vdW-DF2 it had the lowest surface energy, by only 1 to 3%, of 8 endings of 5 low-index faces that aren't polar, each in its smallest cell, at chemical potentials midway between those of the film's equilibria with its two neighbouring solids. In rev-vdW-DF2's tests of this slab with Cl, CO and an adatom, a finer k-mesh than the energies' moved an energy of adsorption by up to 0.04 eV (2.2%), a wider cell (where the site was the same) by 0.02 eV (1.0%), and more held layers by 0.08 eV (4.1%), where the percentages are of those energies' mean size.", "method": "Plane-wave PAW DFT. rev-vdW-DF2 made the structures and vibrations, from starts that learned potentials proposed, and r²SCAN+rVV10, optB88-vdW and RPBE are single points on those structures. optB88-vdW is close kin to rev-vdW-DF2, so their agreement shows little, and RPBE has no dispersion, so it binds large fragments too weakly. A star marks what is adsorbed. Each fragment is alone in its cell on a clean face, where a film that grows is crowded and rough. Energies are electronic, with no zero-point energy unless they say so. The slab is Al32Ir32, with its lowest 32 atoms held, in a cell of 1.02 nm² by 22.5 Å, with a dipole correction. Its k-mesh is 2×2 shifted for structures and 3×3 for energies, which are extrapolated from a Gaussian smearing of 0.2 eV. Each energy had a search for lower electronic states. rev-vdW-DF2's also tested for a magnet, and the other methods have spin only where it found one. Free molecules and solids were relaxed in rev-vdW-DF2 too, in cells and meshes of their own, and each method has one cutoff for them and the slab. Atoms count as bonded within 1.22 times the sum of their covalent radii plus 0.1 Å, and hollows of different stacking aren't told apart. Wavenumbers are with the slab held still, so by the reduced mass the stretch of a bond to one of its atoms is too low, by up to about half where that atom is much the lighter.", "search": "The learned potential PET-MAD relaxed 40 starts, which were made by docking it at random sites. It then tried 16 changes to the lowest. Another learned potential relaxed 96 more starts. DFT relaxed 2 of the proposed structures.", "known_errors": ["Against 9 binding energies of H, O and small molecules on Ru, Rh and Ir, derived from measurements, the mean absolute error was 0.33 eV (29% of the mean size) in rev-vdW-DF2, 0.49 (43%) in r²SCAN+rVV10, 0.33 (29%) in optB88-vdW and 0.29 (25%) in RPBE. In rev-vdW-DF2, all of them were too strong. RPBE's error is mostly that of NH₃ and two alkanes, which it binds too weakly or not at all. In rev-vdW-DF2, 7 differences between them of over 0.2 eV (0.61 on average) were 25% off, and 100% had the right sign. So rev-vdW-DF2 missed our pass mark (0.2 eV and 25%, with differences under 50% off and 85% right in sign). Trends between faces are barely tested. No measured case had a halogen, a precursor or a large ligand, or was on Mo or a compound.", "A random 75 early fragments were searched again, about three times as hard and from another seed. In rev-vdW-DF2 that found a state over 0.1 eV lower (3% of a mean formation energy) in 6 of them, by at most 0.8 eV. The larger ones among them had had about 50 to 65 starts on PET-MAD, where later ones have 112."], "first_starts_that_became_something_else_on_PET-MAD": {"HCN* + 2 H*": 3, "CH2N* + H*": 1}, "formation_energy_eV": {"reaction": "CH4(g) + NH3(g) → CH3N* + 2 H2(g)", "rev-vdW-DF2": 0.68, "r²SCAN+rVV10": 0.79, "optB88-vdW": 0.63, "RPBE": 1.54, "range": "0.91 eV, 100% of their mean size (0.16 eV without RPBE)", "signs": "agree"}, "in_rev-vdW-DF2": {"bonded": "N to 1 Al and 2 Ir", "bonds_to_the_slab_Å": {"N5–Al(s)": [1.85], "N5–Ir(s)": [2.12, 2.12]}, "own_bonds_Å": {"C1–H2": 1.1, "C1–H3": 1.1, "C1–H4": 1.1, "C1–N5": 1.46}, "bader_charge_e": -0.91, "bader_charges_e": {"C1": 0.35, "H2": 0.02, "H3": 0.02, "H4": 0.01, "N5": -1.3}, "work_function_eV": {"clean": 5.22, "with_it": 4.84}, "d_band_centre_of_the_bonded_atoms_when_clean_eV": -1.69, "largest_move_of_a_slab_atom_Å": 0.27, "wavenumbers_cm-1": "155 163 205 360 368 544 1057 1075 1122 1385 1417 1429 2899 2961 2976", "poses_and_their_eV_above_it_on_the_structures_mesh": [["N to 2 Al and 1 Ir", -0.03], ["N to 1 Al and 2 Ir", 0.0]], "structure_Å": "C1 0.00 0.00 2.50; H2 0.14 1.00 2.94; H3 -0.90 -0.45 2.95; H4 0.87 -0.62 2.76; N5 -0.16 0.11 1.06; Al(s) -1.42 1.00 0.03; Ir(s) -0.17 -1.61 -0.19; Ir(s) 1.45 0.69 -0.19"}, "run_times": ["a search for a fragment's poses with the learned potential PET-MAD (69 atoms): 111 s on 16 vCPUs (AMD EPYC).", "relaxations with a learned potential, and not DFT (69 atoms): 10 s on one shared H100.", "rev-vdW-DF2 relaxation of a slab, 3 runs (64 to 69 atoms): 18 to 92 s each on 16 vCPUs (AMD EPYC, Intel Xeon).", "rev-vdW-DF2 single point on a slab, with a search for lower electronic states, 4 runs (64 to 69 atoms): 18 to 655 s each on 16 vCPUs (AMD EPYC, Intel Xeon).", "r²SCAN+rVV10 single point on a slab, with a search for lower electronic states, 2 runs (64 to 69 atoms): 67 to 101 s each on 16 vCPUs (AMD EPYC).", "optB88-vdW single point on a slab, with a search for lower electronic states, 2 runs (64 to 69 atoms): 24 to 34 s each on 16 vCPUs (AMD EPYC).", "RPBE single point on a slab, with a search for lower electronic states, 2 runs (64 to 69 atoms): 18 to 22 s each on 16 vCPUs (AMD EPYC).", "rev-vdW-DF2 force constants of an adsorbate by finite differences in the DFT code (69 atoms): 223 s on 16 vCPUs (AMD EPYC)."]}